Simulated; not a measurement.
{"formula": "Ca3LaPt8", "space_group": "P3m1", "property": "orbital make-up of the electronic states", "method": {"name": "r²SCAN, with Löwdin's projections of the states", "program": "our DFT code", "known_error": "In our tests on 61 crystals, our DFT code and VASP agreed within 0.05 eV on a centre and 1 point on a share nine times in ten, but another choice of orbitals often changes a share by 10 to 60% of itself, and typically moves a centre by 0.1 eV, or by 0.3 for an early metal's d and 0.7 for a metal's p."}, "notes": ["Our DFT code projects the states on free atoms' orbitals, made orthogonal by Löwdin's method, and our own script averages over energy, so counts and shares are approximate.", "A shell's centre is the mean energy of the middle 80% of its filled states, over all its element's atoms, and its marks are the means around their 10% and 90% points. Its count includes its share of the bonds, so a formally empty shell has one too.", "Energies are from the Fermi level, and states are counted down to −12 eV, or −17 for La 5d. A shell may have gaps between its marks, so its centre is a mean and needn't be a level. Weight in a distant band can pull a mark far out, and the centre too.", "Densities of states are of both spins, and are converged to about 5%, except beside narrow peaks and in dips. Those at the Fermi level are averaged over about 0.1 eV, so beside a steep edge they take in its tail.", "The rest of the states lies in shells that aren't named, such as most elements' outer s, or in no orbital, as between the atoms. Most metals' empty p shells aren't projected on, so their neighbours' counts and shares take in part of that weight.", "The empty d shell of Ca is projected on for the shares, and not for the counts.", "The d shells of Ca and La are wide enough to take in part of the neighbours' states, so their weight in the filled states and at the Fermi level can be too high.", "The f shell of La is empty in the free atom, so its count is mixed in from other states, and its weight in the filled states and at the Fermi level depends much on the projection.", "These states are calculated without spin–orbit coupling, which would split Pt 5d."], "caution": "The crystal's structure or ground state is in some doubt; see the notes after the results.", "values": {"filled_shells": {"La 5d": {"electrons_per_atom": 2.3, "centre_eV": -3.35, "lower_mark_eV": -5.7, "upper_mark_eV": -0.7}, "La 4f": {"electrons_per_atom": 0.2, "centre_eV": -2.58, "lower_mark_eV": -4.9, "upper_mark_eV": -0.6}, "Pt 5d": {"electrons_per_atom": 9.1, "centre_eV": -3.34, "lower_mark_eV": -5.3, "upper_mark_eV": -1.2}}, "states_at_the_fermi_level_per_eV_per_atom": 0.57, "mean_states_per_eV_per_atom_in_ranges_from_the_fermi_level": {"−1.5 to 0 eV": 0.64, "−0.3 to 0 eV": 0.48, "0 to 0.3 eV": 0.6, "0 to 1.5 eV": 0.5}, "shares_at_the_fermi_level_percent": {"Pt 5d": 55, "La 5d": 9, "Ca 3d": 8, "La 4f": 1, "the rest": 27}, "states_at_the_fermi_level_per_eV_per_atom_of_its_element": {"Ca 3d": 0.19, "La 5d": 0.62, "La 4f": 0.044, "Pt 5d": 0.47}}, "structure": {"cell": {"a": 5.437, "c": 8.971}, "sites": [["Ca", "1a", 0, 0, 0], ["Ca", "1a", 0, 0, 0.3624], ["Ca", "1b", "1/3", "2/3", 0.48], ["La", "1b", "1/3", "2/3", 0.8544], ["Pt", "1c", "2/3", "1/3", 0.4242], ["Pt", "1c", "2/3", "1/3", 0.9256], ["Pt", "3d", 0.4982, 0.5018, 0.1757], ["Pt", "3d", 0.8354, 0.1646, 0.6731]], "relaxed_in": "r²SCAN", "starting_structure": "a calculated one from the Alexandria database"}, "ground_state": {"method": "r²SCAN", "program": "our DFT code", "energy_above_hull_meV_per_atom": 66, "magnetic_order": "none"}, "notes_on_the_results": {"notes": ["Within 1.5 eV of the Fermi level the density of states, per eV and atom and averaged over about 0.1 eV, is highest (1.16) at the lower end of that range. Within 1.5 eV of the Fermi level it is lowest (0.40) at −0.25 eV.", "The remaining notes are on the crystal's structure and ground state.", "Another structure of this formula, one built by analogy with a form of Ca₃LaPd₈, in space group R3m, lies 63 meV per atom below the crystal."]}, "run_times": {"this_property": ["Our DFT code, r²SCAN single point with density of states, 2 runs (12 atoms, 256 k-points, 1,568-point k-mesh for the density of states): 68 to 72 s each on 16 vCPUs (Intel Xeon).", "Of these, the runs added for the analysis of the shells (methods run: r²SCAN) used 18 vCPU-minutes.", "Of these, the runs added for the analysis of the Fermi level (methods run: r²SCAN) used 19 vCPU-minutes.", "A calculation may also rest on runs that weren't added for it."]}}